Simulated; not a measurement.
{"formula": "TlOsH2Br8", "space_group": "C2/m", "property": "refractive index and optical absorption", "method": {"name": "r²SCAN+rVV10 by independent particles, moved to HSE06's gap, without excitons, local fields, phonons or spin–orbit coupling", "program": "dft", "known_error": "We have no test on magnets, and in our tests on 54 other crystals with direct gaps over 1.2 eV, it missed the refractive index measured below the gap by 3% on average."}, "notes": ["Spin–orbit coupling, which is left out, may change the gap and this spectrum.", "The onsets share the error of HSE06's gap. In our one test on a magnet of a 4d or 5d metal HSE06's gap was about 2 eV wider than the measured one, and in 44 magnetic insulators of 3d metals it missed by 0.7 eV on average.", "The remaining notes are on the crystal's structure and ground state.", "Without a U, the gap in r²SCAN+rVV10 of a compound with moments on an open d shell can be several times too narrow.", "The magnetic orders were compared without spin–orbit coupling, which is strong on Os, and can change which is lowest.", "r²SCAN+rVV10 can choose the wrong magnetic order, or give one to a crystal that really has none."], "structure": {"cell": {"a": 10.64, "b": 7.278, "c": 8.748, "beta": 99.06}, "sites": [["Tl", "2a", 0, 0, 0], ["Os", "2c", 0, 0, 0.5], ["H", "4i", 0.2818, 0, 0.7828], ["Br", "4i", 0.2323, 0, 0.5133], ["Br", "4i", 0.3151, 0, 0.9509], ["Br", "8j", 0.0188, 0.2422, 0.6999]], "relaxed_in": "r²SCAN+rVV10", "starting_structure": "a calculated one from the Alexandria database"}, "values": {"refractive_index_at_long_wavelengths": 2.57, "electronic_permittivity": 6.61, "refractive_index_at_589_nm": 1.83, "refractive_index_at_589_nm_by_polarisation": {"at 32° from a": 1.5, "at 41° from c": 1.5, "along b": 2.43}, "birefringence_at_long_wavelengths": 0.531, "birefringence_at_589_nm": 0.93, "abbe_number": null, "onset_of_direct_absorption_at_1_per_μm_eV": 1.31, "onset_above_band_gap_eV": 0.2, "onset_of_direct_absorption_at_10_per_μm_eV": 1.41, "direct_absorption_at_589_nm_per_μm": 21, "efficiency_of_an_ideal_solar_cell_0.5_μm_thick_by_direct_absorption_percent": 27.4}, "ground_state": {"method": "r²SCAN+rVV10", "program": "dft", "energy_above_hull_meV_per_atom": 19, "magnetic_order": "antiferromagnetic"}, "notes_on_the_results": {"notes": ["Every transition is moved up by 0.60 eV, which makes the least direct gap 1.24 eV, as in HSE06. The band gap in HSE06 is 1.11 eV, and without phonons nothing is absorbed between the two.", "The transition across r²SCAN+rVV10's least direct gap is weak: its Kane energy 2|p|²/m is 0.02 eV, as a mean over polarisations. No transition at that point up to 3.0 eV higher has a mean Kane energy of 1 eV.", "Some polarisation reaches 1 per μm at 1.24 eV, and at 1.36 eV all of them do, a spread of 0.12 eV. The first polarisation lies along b and the last at 20° from a, 90° apart.", "Up to 8 eV, the mean ε₂, smoothed by 0.1 eV, has peaks of 10 at 1.5 eV, 3.7 at 2.5 eV, 2.8 at 4.4 eV and 6.6 at 6.7 eV.", "Light of 589 nm lies above the direct gap, so the index there is the real part of a complex one, which we haven't tested and which can change fast with the wavelength. The mean index doesn't rise from 656 nm to 486, where it is 1.71 and 1.69, so it has no Abbe number.", "Sunlight (AM1.5G) offers 44.1 mA/cm² above the band gap of 1.11 eV, of which a film 500 nm thick on a mirror, with no reflection at its front, absorbs 36.8 by direct transitions. With only the radiative loss of a perfect absorber with that gap, a film's efficiency would be 27.4%.", "In a magnet one shift for all transitions is crude, and those within an ion's own shell, which colour many such crystals, are missing. Local fields would lower the index and the absorption most for light polarised perpendicular to its chains. With Tl, spin–orbit coupling could lower the edge by anything from almost nothing to about 1.2 eV, and no value from this spectrum is corrected for that. If p, d or f levels of Tl and Os form a band edge, spin–orbit coupling mixes them, which can brighten a weak or forbidden transition, though not one that parity forbids, and can shrink the spread between polarisations.", "The remaining notes are on the crystal's structure and ground state.", "The crystal's relaxation began in space group P-1 with 12 atoms in the primitive cell, and ended within 0.03 Å of the higher symmetry of space group C2/m."]}, "run_times": {"this_property": ["HSE06 single point with band energies (24 atoms, 12 k-points, bands at 10 k-points, spin-polarised): 84 s on 32 vCPUs (Intel Xeon).", "r²SCAN+rVV10 single point with independent-particle optics (24 atoms, 64 k-points, 216 bands, k·p interpolation between the k-points, spin-polarised): 3.5 min on 16 vCPUs (Intel Xeon).", "r²SCAN+rVV10 single point with independent-particle optics (24 atoms, 64 k-points, 1 k-point for the optics, 47 empty bands, spin-polarised): 2.8 min on 16 vCPUs (Intel Xeon).", "Together these used 2.4 vCPU-hours."]}}